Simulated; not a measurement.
{"formula": "Sr3P14", "space_group": "P2_1/c", "property": "band gap under pressure", "method": {"name": "r²SCAN, from cells of slightly less and more volume with the shape and atoms relaxed, at 0 K", "program": "dft", "known_error": "In our tests of r²SCAN on nine mostly stiff crystals without moments, the gap's dE/d ln V was on average 1.0 eV from the measured one and its dE/dP 7 meV per GPa, though a soft crystal's error per GPa can be many times that."}, "notes": ["The remaining notes are on the crystal's structure and ground state.", "The gap in r²SCAN is typically 20 to 30% too narrow, by our tests."], "structure": {"cell": {"a": 6.386, "b": 12.804, "c": 11.782, "beta": 122.72}, "sites": [["Sr", "2a", 0, 0, 0], ["Sr", "4e", 0.1954, 0.1578, 0.3872], ["P", "4e", 0.0273, 0.1472, 0.6461], ["P", "4e", 0.2454, 0.2273, 0.1376], ["P", "4e", 0.2526, 0.0021, 0.684], ["P", "4e", 0.2792, 0.0822, 0.859], ["P", "4e", 0.3796, 0.7079, 0.7287], ["P", "4e", 0.3888, 0.6758, 0.5485], ["P", "4e", 0.4266, 0.5516, 0.8186]], "relaxed_in": "r²SCAN", "starting_structure": "a calculated one from the Materials Project"}, "values": {"gap_slope_with_pressure_meV_per_GPa": -86.3, "gap_slope_with_log_volume_eV": 2.09, "least_direct_gap_slope_with_log_volume_eV": 2.2, "hydrostatic_bulk_modulus_GPa": 24.2}, "ground_state": {"method": "r²SCAN", "program": "dft", "energy_above_hull_meV_per_atom": 3, "band_gap_eV": 2.1, "magnetic_order": "none"}, "notes_on_the_results": {"notes": ["With 2% less and more volume (steps of 0.02 in ln V), and the shape and atoms relaxed, the pressure changes by +0.51 and −0.46 GPa, which is a bulk modulus of 24.2 GPa. Each 1% of volume changes a by 0.23%, b by 0.26% and c by 0.45%, and the angles too.", "The r²SCAN gap changes by −43 meV when squeezed and by +40 meV when stretched, so dE/d ln V is 2.09 eV and dE/dP is −86.3 meV per GPa.", "The least direct gap changes by −44 meV when squeezed and by +44 meV when stretched, so its dE/d ln V is 2.20 eV and its dE/dP is −90.9 meV per GPa."]}, "run_times": {"this_property": ["r²SCAN relaxation in a fixed cell, 9 runs (34 atoms, 48 k-points): from 30 s (4 steps) to 55 s (7 steps) on 16 vCPUs (AMD EPYC), summing to 5.8 min.", "r²SCAN single point with band energies, 3 runs (34 atoms, 12 k-points): from 18 s (bands at 37 k-points) to 20 s (bands at 40 k-points) on 16 vCPUs (AMD EPYC), summing to 57 s.", "Together these used 1.8 vCPU-hours."]}}